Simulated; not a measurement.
{"formula": "LiNbO2", "space_group": "R3m", "property": "Seebeck coefficient against doping and temperature", "of": {"carriers": "holes"}, "method": {"name": "Boltzmann equation at a constant relaxation time, on HSE06's bands with spin–orbit coupling, as our own script fitted them to its levels and r²SCAN's", "program": "The DFT code and BoltzTraP2 26.3.1", "known_error": "In our only tests with gaps over 1 eV in r²SCAN, on three oxides and TiCoSb, whose gaps reach 2.2 eV, it fell short of all 14 measured coefficients, typically by a third."}, "notes": ["BoltzTraP2 interpolated the bands from 306 k-points that symmetry leaves distinct, and misses further points near the edges by about 1 meV.", "Each mass is that of one parabolic band with as many holes and the same conductivity or Seebeck coefficient.", "The values without an axis are for grains of all orientations side by side.", "While one sign of carrier conducts, the coefficient depends on how the relaxation time changes with energy, and not on its length. The second set of values has scattering in proportion to the density of states, which in doped crystals missed measurements by more, nearly always falling short, and sometimes had the wrong sign.", "Doping only moves the Fermi level in the static crystal's bands, which is crude at 10²¹ per cm³. Phonon drag and polarons are left out, and whether the crystal can be so doped or so heated isn't calculated.", "The remaining notes are on the crystal's structure and ground state.", "The gap in r²SCAN is typically 20 to 30% too narrow, by our tests."], "structure": {"cell": {"a": 2.896, "c": 15.904}, "sites": [["Li", "3a", 0, 0, 0], ["Nb", "3a", 0, 0, 0.1717], ["O", "3a", 0, 0, 0.4216], ["O", "3a", 0, 0, 0.5889]], "relaxed_in": "r²SCAN", "starting_structure": "a calculated one from the Alexandria database"}, "values": {"net_doping_per_cm3": [1e+18, 1e+19, 1e+20, 1e+21], "seebeck_coefficient_microvolt_per_K": {"300 K": [450, 256, 95, 26], "600 K": [542, 346, 163, 62], "900 K": [602, 405, 217, 99]}, "seebeck_coefficient_with_scattering_by_density_of_states_microvolt_per_K": {"300 K": [398, 208, 61, -2], "600 K": [488, 292, 114, -1], "900 K": [539, 342, 154, 12]}, "seebeck_coefficient_by_axis_microvolt_per_K": {"a": {"300 K": [450, 256, 95, 28], "600 K": [543, 346, 164, 68], "900 K": [604, 407, 220, 107]}, "c": {"300 K": [449, 256, 93, 14], "600 K": [539, 342, 158, 24], "900 K": [589, 391, 200, 36]}}, "conductivity_over_relaxation_time_1e18_per_ohm_m_s": {"300 K": [0.041, 0.41, 3.9, 29], "600 K": [0.039, 0.39, 3.7, 28], "900 K": [0.036, 0.36, 3.5, 27]}, "conductivity_over_relaxation_time_by_axis_1e18_per_ohm_m_s": {"a": {"300 K": [0.052, 0.52, 4.9, 37], "600 K": [0.049, 0.49, 4.7, 37], "900 K": [0.046, 0.46, 4.4, 36]}, "c": {"300 K": [0.021, 0.2, 1.9, 12], "600 K": [0.019, 0.19, 1.8, 11], "900 K": [0.017, 0.17, 1.6, 9.5]}}, "fermi_level_below_the_valence_band_top_eV": {"300 K": [-0.07, -0.01, 0.1, 0.42], "600 K": [-0.2, -0.07, 0.08, 0.4], "900 K": [-0.35, -0.17, 0.04, 0.37]}, "conductivity_mass_in_electron_masses": {"300 K": [0.68, 0.68, 0.72, 0.98], "600 K": [0.72, 0.73, 0.76, 1.0], "900 K": [0.78, 0.78, 0.81, 1.0]}, "seebeck_mass_in_electron_masses": {"300 K": [0.71, 0.71, 0.73, 0.88], "600 K": [0.73, 0.73, 0.74, 1.1], "900 K": [0.77, 0.78, 0.8, 1.2]}, "highest_power_factor_over_relaxation_time_1e10_W_per_m_K2_s": {"300 K": 3.7, "600 K": 11, "900 K": 27}, "doping_at_that_power_factor_per_cm3": {"300 K": 5e+19, "600 K": 1e+21, "900 K": 1e+21}, "seebeck_coefficient_at_that_power_factor_microvolt_per_K": {"300 K": 136, "600 K": 62, "900 K": 99}, "with_a_coefficient_of_at_least_100_microvolt_per_K": {"highest_power_factor_over_relaxation_time_1e10_W_per_m_K2_s": {"600 K": 10, "900 K": 26}, "doping_at_that_power_factor_per_cm3": {"600 K": 2e+20, "900 K": 9e+20}, "seebeck_coefficient_at_that_power_factor_microvolt_per_K": {"600 K": 135, "900 K": 100}}, "gap_of_these_bands_eV": 2.39}, "ground_state": {"method": "r²SCAN", "program": "dft", "energy_above_hull_meV_per_atom": 26, "magnetic_order": "none"}, "notes_on_the_results": {"notes": ["The bands are r²SCAN's, corrected by a fit to HSE06's own levels at 76 k-points. Near the edges the fit misses a point that is left out of it by about 1 meV, on average.", "The bands have a gap of 2.39 eV, against a gap of 1.82 eV in r²SCAN with spin–orbit coupling.", "Within 0.3 eV of their top, the valence bands have maxima at the zone-boundary point k = (0, 0, 1.5) (one valley). Here k is in the reciprocal axes of the conventional cell. Valleys with a barrier of under 15 meV between them count as one.", "The highest power factor is sought among the dopings of 10¹⁷ to 10²¹ per cm³ that give the coefficient the carriers' own sign, and leave the Fermi level within 0.5 eV of the gap. At 600 and 900 K it is still rising at one of those limits. At 600 and 900 K its coefficient is under 100 μV/K in size, so the carriers' own conduction of heat would leave a poor thermoelectric.", "The remaining notes are on the crystal's structure and ground state.", "The crystal lies 26 meV per atom above another structure of this formula, a measured one (COD 1008671) in space group P6_3/mmc."]}, "run_times": {"this_property": ["r²SCAN+SOC single point with band energies, 5 runs (4 atoms, 256 k-points): from 7 s (bands at 3 k-points) to 18 s (bands at 194 k-points) on 4 vCPUs (AMD EPYC), summing to 53 s.", "Gaussian-process model of a hybrid's correction to the bands, 3 runs: 1 to 2 s each on 4 vCPUs (AMD EPYC), summing to 5 s.", "HSE06+SOC single point with band energies, 2 runs (4 atoms, 196 k-points, light settings): 29 s (bands at 20 k-points) and 33 s (bands at 28 k-points) on 16 vCPUs (AMD EPYC).", "BoltzTraP2, band interpolation and Boltzmann transport (4 atoms, 6 bands, 306 irreducible k-points): 19 s on 4 vCPUs (AMD EPYC).", "BoltzTraP2, band interpolation and search for valleys (4 atoms, 6 bands, 306 irreducible k-points): 9 s on 4 vCPUs (AMD EPYC).", "Together these used 22 vCPU-minutes."]}}